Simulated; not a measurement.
{"formula": "TlBa2SbO6", "space_group": "Fm-3m", "property": "lattice thermal conductivity", "of": {"temperature_K": 300}, "method": {"name": "harmonic phonons by finite displacements in r²SCAN", "program": "Our DFT code for the forces and phonopy 4.13 for the interpolation, with our own scripts for the force constants and sums", "known_error": "In our tests of r²SCAN, 11 of 136 crystals with a measured structure had an imaginary mode, and in 7 crystals whose lowest mode was at 20i to 73i cm⁻¹, VASP's lay within 9 cm⁻¹ of it."}, "notes": ["The vibrations are calculated without spin–orbit coupling, which can shift them with such heavy atoms."], "caution": "Some of these results are doubtful; see the notes after them.", "values": {"conductivity_W_per_m_K": null}, "structure": {"cell": {"a": 8.42}, "sites": [["Tl", "4a", 0, 0, 0], ["Ba", "8c", 0.25, 0.25, 0.25], ["Sb", "4b", 0.5, 0.5, 0.5], ["O", "24e", 0.2642, 0, 0]], "relaxed_in": "r²SCAN", "starting_structure": "a calculated one from the Open Quantum Materials Database"}, "ground_state": {"method": "r²SCAN", "program": "our DFT code", "energy_above_hull_meV_per_atom": 5, "magnetic_order": "none"}, "notes_on_the_results": {"notes": ["No conductivity was calculated, since the Boltzmann equation needs every phonon to be real.", "With so small a gap the electrons are smeared by 0.15 eV, as a metal's are, which can put some of them across it.", "There are imaginary modes at 3 of the 3 wavevectors that were calculated. The lowest calculated mode is 108i cm⁻¹ at Γ. It has 100% of its kinetic energy on O. O moves furthest. So the crystal would distort at 0 K, unless zero-point motion prevents it. Heat can make such a structure stable, which harmonic phonons can't show.", "The remaining notes are on the crystal's structure and ground state.", "The crystal lies 5 meV per atom above another structure of this formula, one built by analogy with a form of Ba₂LaSbO₆, in space group R-3.", "In r²SCAN, a gap as narrow as this crystal's is often half the real one, or less."]}, "run_times": {"this_property": ["Our DFT code, r²SCAN single point (10 atoms, 8×8×8 k-mesh): 12 s on 4 vCPUs (AMD EPYC).", "Our DFT code, r²SCAN single point, 12 runs: from 18 s (10 atoms, 8×8×8 k-mesh) to 44 s (20 atoms, 256 k-points) on 16 vCPUs (AMD EPYC), summing to 6.5 min.", "phonopy, phonon spectrum and thermal properties from given force constants (10 atoms): 2 s on 4 vCPUs (Intel Xeon).", "phonopy, phonon density of states from given force constants (10 atoms): 2 s on 4 vCPUs (Intel Xeon).", "Together these used 1.7 vCPU-hours."]}}